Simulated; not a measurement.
{"formula": "Na3PaU2S6", "space_group": "C2/m", "property": "Bader charges", "method": {"name": "r²SCAN, with Bader's analysis of the density", "program": "our DFT code", "known_error": "In our tests on over 100 crystals, our DFT code's and VASP's mean charges of an element differed by 0.01 e in the median, and by about 0.3 e at most, in perchlorates, where our DFT code's match a calculation with all the electrons."}, "notes": ["A Bader charge is not an oxidation state: in a salt it's usually smaller, and in an alloy it also counts how the atoms share the space.", "Our own script averages the atoms' charges, and gives any maximum of the density on a bond between two like atoms of a non-metal or metalloid to those atoms.", "Electrons between the atoms, as in an electride, count as an atom's unless the density has a maximum there.", "The values leave out spin–orbit coupling.", "The remaining notes are on the crystal's structure and ground state.", "Few compounds of Pa have been made, so a missing competing phase is likelier than usual.", "A partly filled 5f shell has several states in r²SCAN, and a calculation can end in one that is up to 0.1 eV per atom above the lowest, with another gap and another ranking of the magnetic orders.", "The ground state's moments on protactinium and uranium are the spins alone, without the orbital moments that spin–orbit coupling brings. The real moments on protactinium and uranium, and their order, may be quite different, or they may vanish.", "r²SCAN puts the filled 5f levels of protactinium and uranium too high and the empty ones too low, which can close a gap.", "r²SCAN can give a metal moments that are too large, or that the real one lacks, and can choose the wrong order."], "structure": {"cell": {"a": 6.862, "b": 11.884, "c": 7.18, "beta": 108.59}, "sites": [["Na", "2a", 0, 0, 0], ["Na", "4g", 0, 0.3323, 0], ["Pa", "2d", 0, 0.5, 0.5], ["U", "4h", 0, 0.1667, 0.5], ["S", "4i", 0.2512, 0, 0.7369], ["S", "8j", 0.2431, 0.3361, 0.7375]], "relaxed_in": "r²SCAN", "starting_structure": "a calculated one from the Alexandria database"}, "values": {"mean_charges_e": {"Na": 0.87, "Pa": 2.05, "U": 1.82, "S": -1.38}, "mean_basin_volumes_Å3": {"Na": 9.2, "Pa": 20.7, "U": 21.4, "S": 31.0}}, "ground_state": {"method": "r²SCAN", "program": "our DFT code", "energy_above_hull_meV_per_atom": 15, "magnetic_order": "antiferromagnetic"}, "run_times": {"this_property": ["Our DFT code, r²SCAN single point with Bader charges (24 atoms, 168 k-points, spin-polarised): 64 s on 16 vCPUs (AMD EPYC)."]}}